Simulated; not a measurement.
{"formula": "CaInBr3", "space_group": "Cmcm", "property": "electric field gradients and quadrupole couplings", "method": {"name": "r²SCAN+rVV10", "program": "dft", "known_error": "In our tests on 74 crystals, 83 quadrupole couplings of various elements lay typically 10% from the measured ones, and within 25% four times in five, though small ones can be far off."}, "notes": ["The gradients are for atoms at rest. Vzz is the tensor's principal value of largest size. A coupling is the size of eQVzz/h, for the isotope's tabulated quadrupole moment Q (Stone, IAEA, INDC(NDS)-0833, 2021). A site's number counts its element's sites in the structure's order.", "Spin–orbit coupling is left out, which can move the gradients at and beside In. In our tests it moved some heavy elements' by next to nothing, and Bi's in Bi₂Se₃ by over half.", "The remaining notes are on the crystal's structure and ground state.", "The gap of a halide in r²SCAN+rVV10 is typically 25 to 35% too narrow, by our tests."], "caution": "Some of these results are doubtful; see the notes after them.", "structure": {"cell": {"a": 4.223, "b": 13.864, "c": 10.828}, "sites": [["Ca", "4a", 0, 0, 0], ["In", "4c", 0, 0.2601, 0.25], ["Br", "4c", 0, 0.9328, 0.25], ["Br", "8f", 0, 0.3626, 0.5469]], "relaxed_in": "r²SCAN+rVV10", "starting_structure": "a calculated one from the Materials Project"}, "values": {"sites": {"Ca": {"Vzz_1e21_V_per_m2": 0.58, "asymmetry": 0.92, "isotope": "43Ca", "quadrupole_coupling_size_MHz": 0.572, "highest_NQR_line_MHz": 0.111}, "In": {"Vzz_1e21_V_per_m2": 1.57, "asymmetry": 1.0, "isotope": "115In", "quadrupole_coupling_size_MHz": 29.3, "highest_NQR_line_MHz": 4.46}, "Br1": {"Vzz_1e21_V_per_m2": -4.81, "asymmetry": 0.15, "Vzz_axis": "along a", "isotope": "79Br", "quadrupole_coupling_size_MHz": 35.9, "highest_NQR_line_MHz": 18.0}, "Br2": {"Vzz_1e21_V_per_m2": -4.99, "asymmetry": 0.18, "Vzz_axis": "at 75° to its shortest bond (to Ca)", "isotope": "79Br", "quadrupole_coupling_size_MHz": 37.3, "highest_NQR_line_MHz": 18.7}}}, "ground_state": {"method": "r²SCAN+rVV10", "program": "dft", "energy_above_hull_meV_per_atom": 0, "magnetic_order": "none"}, "notes_on_the_results": {"notes": ["By Löwdin's projections, Br1's p orbital along the axis of Vzz holds 1.83 electrons, and the two across it 1.80 each on average; Br2's p orbital along the axis of Vzz holds 1.85 electrons, and the two across it 1.80 each on average. These counts move charge from anions to cations, so they compare only between sites with like neighbours, and to about 0.03 electron. In our tests an imbalance of under 0.2 electron followed the gradient poorly.", "Where the asymmetry is near 1, Vzz's sign and axis say little.", "The remaining notes are on the crystal's structure and ground state.", "An estimate puts this formula's other structure higher. It rests on a stored DFT result in the DFT code's r²SCAN, shifted by a fit to the scale of the DFT code's r²SCAN+rVV10. Only the shift depends on a structure that a learned potential relaxed."]}, "run_times": {"this_property": ["r²SCAN+rVV10 single point with electric field gradients (10 atoms, 144 k-points): 15 s on 4 vCPUs (AMD EPYC).", "r²SCAN+rVV10 single point (10 atoms, 144 k-points): 21 s on 4 vCPUs (AMD EPYC).", "Together these used 2.4 vCPU-minutes."]}}